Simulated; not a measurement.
{"formula": "Mg5Zr3", "space_group": "Cmmm", "property": "magnetic ground state among collinear orders", "method": {"name": "r²SCAN", "program": "dft", "known_error": "On metals with no moment on V to Ni or in an f shell in our tests, it told rightly whether a magnet has a net moment or is an antiferromagnet in 4 of 7, gave moments to 7 of 18 that have no magnetic order, and made weak magnets' moments several times too large. Its competing phases and elements may have used any of our builds. Put on one zero, their energies agreed within 0.13 meV per atom in nine of ten, but about one magnetic run in fifty ended in another state."}, "notes": ["The moments are spins alone, and a site's is that within a sphere whose radius is about 0.4 of its atom's shortest bond.", "A label such as Zr1 counts that element's sites, in the structure's order.", "r²SCAN can give a metal moments that are too large, or that the real one lacks, and can choose the wrong order."], "caution": "Some of these results are doubtful; see the notes after them.", "values": {"magnetic_order": "antiferromagnetic", "kind_of_order_is_decided_in_this_method": true, "net_moment_μB_per_formula_unit": 0.0, "site_moments_μB": {"Zr1": [0.6, -0.6], "Zr2": [0.46, -0.46]}, "list_of_orders": [{"order": "the ground state's order (spins opposed in none of the Zr1–Zr1 pairs at 4.43 Å, half of the Zr2–Zr2 pairs at 4.58 Å and half of the Zr1–Zr1 pairs at 6.35 Å)", "energy_meV_per_magnetic_atom": -7.6}, {"order": "spins opposed in none of the Zr1–Zr1 pairs at 4.43 Å, all of the Zr2–Zr2 pairs at 4.58 Å and all of the Zr1–Zr1 pairs at 6.35 Å", "energy_meV_per_magnetic_atom": -4.6}, {"order": "spins opposed in all of the Zr1–Zr1 pairs at 4.43 Å and all at 6.35 Å (0.6 μB on only 1/3 of the Zr)", "energy_meV_per_magnetic_atom": -0.8}, {"order": "parallel spins (0.4 μB on only 1/3 of the Zr)", "energy_meV_per_magnetic_atom": 0}]}, "structure": {"cell": {"a": 8.799, "b": 9.166, "c": 4.467}, "sites": [["Mg", "2a", 0, 0, 0], ["Mg", "4e", 0.25, 0.25, 0], ["Mg", "4j", 0, 0.2463, 0.5], ["Zr", "2b", 0.5, 0, 0], ["Zr", "4h", 0.2639, 0, 0.5]], "relaxed_in": "r²SCAN", "starting_structure": "a calculated one from the Alexandria database"}, "ground_state": {"method": "r²SCAN", "program": "dft", "energy_above_hull_meV_per_atom": 81}, "notes_on_the_results": {"notes": ["By their coarse meshes of k-points, the list's energies can be several meV off.", "Another structure of this formula, one from Alexandria in space group P4/mmm, lies 62 meV per atom below the crystal.", "Spins are parallel out to 4.47 Å, and opposed in half of the Zr2–Zr2 pairs at 4.59 Å and in all at 4.64 Å. The spins form (110) layers 1.5 to 3.4 Å apart, three up and three down.", "This is the lowest state found from seven collinear starts. The list's distances and energies, per Zr, are from rougher runs with fewer k-points, on the structure relaxed from parallel spins. With the two compared states relaxed and with the full k-points, this state lies 10.6 meV per Zr below parallel spins. The list leaves out further states, from +0.5 up."]}}